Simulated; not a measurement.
{"material": "amorphous SiO₂/largely crystalline HfO₂ with an oxide layer of 75% W and 25% Rb", "family": "dipole layers between amorphous silica and largely crystalline hafnia", "design": {"dopant": "W", "codopant": "Rb", "share": 25}, "added_cations_1e14_per_cm2": {"Rb": 1.81, "W": 5.44}, "method": "Learned potentials made this structure. NEP89 quenched the two films, and PET-MAD relaxed them, and then, with every mass set to 25 u, melted the middle of the stack at 5000 K, held it at 3200 K for 4.5 ps, cooled it to 1400 K in 9 ps and then to 100 K, and relaxed it. r²SCAN at 500 eV (PAW, Γ point, dipole correction) then relaxed it for up to 12 steps, towards 0.12 eV/Å. Atoms tagged 0 stayed where the potentials put them, and those tagged 2 moved as one body. The undoped stacks' and crystalline oxides' values were calculated beforehand in the DFT code, with the same PAW files. A threshold shift is the vacuum step of a blank, which is the same stack with a layer of HfO₂, less this stack's.", "check_against_measurements": "This method missed its check: for six elements, differences between mean shifts were 0.32 V off, where 0.25 was allowed and predicting no change gives 0.44. That supports a large change's direction, and not its size. The other quantities are unchecked. No measured shift was compared for Rb. No measured shift was compared for W.", "limits": "There is no silicon channel, gate metal or fixed charge, and the layer was put at the interface by hand. The potentials have no explicit long-range electrostatics. PET-MAD's energies favour large dipoles more than r²SCAN's do, so it probably exaggerates differences between layers. The slab's free faces can set its gap. The melt's height is fixed by an assumed volume for each oxide, which the added thickness mostly repeats.", "note": "This is one small glass. Its step scatters from glass to glass by 0.6 to 1.2 V, depending on the layer, so only the mean of many is a prediction. A state's shares are as the DFT code divides it among the atoms, and another division would give other shares.", "zero_of_the_shifts": "The blank only adds HfO₂ to HfO₂, which should shift nothing, yet its vacuum step lies 0.26 ± 0.05 V from that of the stack with no layer, for an unknown cause. So the zero of these shifts is unsure by about that much, and those from the blank were mostly more negative than the measured ones.", "threshold_shift_of_all_cells_V": {"mean": -0.943, "standard_error": 0.091, "cells": 125, "mean_from_the_stack_with_no_layer": -0.665}, "r2SCAN": {"vacuum_step_hafnia_less_silica_eV": -0.673, "slab_gap_eV": 2.872, "highest_filled_state_shares": {"O": 0.95, "Si": 0.0, "Hf": 0.05, "W": 0.0, "Rb": 0.0}, "lowest_empty_state_shares": {"O": 0.38, "Si": 0.01, "Hf": 0.04, "W": 0.57, "Rb": 0.0}, "threshold_shift_V": -0.915, "largest_force_left_eV_per_angstrom": 0.234, "dopants": {"Rb": {"effective_coordination_number": 7.12, "oxygen_bond_angstrom": 2.985, "share_of_its_oxygens_on_Si": 0.32, "share_of_its_oxygens_on_Hf": 0.58}, "W": {"effective_coordination_number": 4.86, "oxygen_bond_angstrom": 1.86, "share_of_its_oxygens_on_Si": 0.15, "share_of_its_oxygens_on_Hf": 0.59}}, "Si_O_Si_bridges": 45, "oxygens_on_one_Si": 6, "O_O_bonds": 0}, "structure_from_the_learned_potentials": {"cell_angstrom": [10.5, 10.5, 30.0], "elements": "O Si O O Si O O O O O O O Si Si O O Si Si O O Si O O O O O O Si Si O Si Si O Si Si Si O Si O O O Si Si O O O O O Si Si O O Si Si O O O O O O Si O O O O Si O O O O Si O O O O Hf O O Hf O O O O O O O Hf O O O O O O Hf O O O O Hf O O O Hf Hf O O Hf Hf O O O O O O O O Hf O Hf O Hf Hf O Hf O Hf O Hf O Hf Hf O Hf O O Hf O Hf Hf O O Hf O Hf O W O Rb O O O O O O O O O O O O W W O O Rb W O W O O W", "tags": "111010100010011100000100100111111011000101011111000100100001010010110010122222112211112221212122112212111122211111121222122221212111212122211211111111111111111111111111111", "positions_angstrom": [[1.738, 5.522, 10.343], [3.588, 5.347, 13.43], [9.204, 10.19, 14.771], [10.174, 3.996, 5.104], [6.963, 1.368, 11.623], [6.128, 1.006, 5.581], [4.921, 1.942, 9.346], [4.032, 7.667, 8.205], [0.287, 7.834, 7.419], [8.171, 8.088, 7.769], [2.545, 3.076, 9.85], [9.475, 1.37, 5.495], [5.433, 10.312, 6.476], [4.032, 3.344, 9.183], [9.806, 8.584, 9.784], [9.939, 9.723, 12.197], [9.619, 8.668, 8.169], [2.504, 10.096, 6.737], [2.319, 4.42, 5.482], [2.261, 8.677, 5.935], [0.765, 8.012, 5.875], [6.859, 7.095, 9.784], [1.303, 0.606, 6.364], [10.314, 9.224, 5.264], [8.428, 7.561, 11.825], [5.412, 8.695, 6.158], [7.575, 3.194, 5.405], [1.95, 6.832, 11.24], [4.912, 9.47, 11.702], [4.94, 4.4, 10.085], [6.937, 7.102, 11.388], [9.494, 0.33, 13.305], [10.376, 3.948, 9.596], [4.936, 7.294, 6.901], [5.647, 4.278, 11.547], [1.304, 3.976, 10.39], [6.409, 2.52, 7.708], [6.594, 1.3, 8.769], [6.242, 6.45, 7.348], [8.834, 2.636, 19.09], [8.523, 5.543, 8.327], [9.808, 8.32, 11.399], [10.264, 0.127, 6.148], [7.504, 1.124, 10.061], [1.017, 3.511, 11.921], [5.739, 0.352, 11.971], [6.574, 5.59, 11.857], [5.877, 8.182, 12.005], [9.132, 2.937, 5.812], [0.816, 5.0, 5.736], [6.099, 10.469, 7.959], [3.084, 6.463, 12.341], [6.217, 2.586, 6.083], [9.75, 4.507, 8.201], [4.486, 4.224, 12.667], [9.269, 3.171, 7.416], [0.504, 5.069, 7.334], [4.152, 6.164, 6.024], [0.719, 6.55, 5.171], [2.401, 8.003, 10.243], [3.755, 4.588, 6.255], [7.018, 8.722, 16.475], [2.544, 9.824, 8.329], [3.454, 4.271, 7.818], [0.536, 7.356, 11.845], [7.463, 6.754, 8.341], [6.536, 2.92, 11.744], [8.119, 1.009, 12.68], [3.888, 0.28, 6.335], [4.923, 3.544, 5.756], [3.373, 8.743, 9.217], [9.679, 10.195, 7.611], [1.268, 0.934, 20.764], [2.628, 2.547, 22.876], [10.402, 2.538, 23.071], [4.032, 7.788, 23.366], [2.66, 0.79, 24.827], [7.912, 0.79, 24.828], [4.726, 0.76, 19.289], [6.273, 4.212, 18.108], [10.396, 6.035, 23.076], [7.906, 4.289, 24.842], [8.913, 0.013, 17.751], [5.892, 6.476, 20.022], [3.964, 2.728, 19.435], [0.306, 9.562, 19.535], [9.279, 4.285, 23.367], [2.656, 4.287, 24.837], [0.221, 0.784, 24.886], [8.405, 5.522, 19.009], [2.619, 6.033, 22.879], [3.41, 5.933, 19.237], [7.869, 6.033, 22.881], [7.646, 5.905, 20.783], [7.878, 2.549, 22.881], [10.402, 9.533, 23.068], [0.957, 2.722, 19.09], [3.661, 7.798, 21.204], [1.369, 2.538, 24.459], [7.908, 7.786, 24.832], [1.176, 4.345, 20.908], [5.467, 7.793, 24.896], [4.532, 7.784, 19.322], [10.237, 1.099, 19.304], [0.737, 0.759, 17.2], [9.045, 4.297, 21.203], [4.032, 4.289, 23.366], [6.62, 2.541, 24.464], [5.148, 9.538, 23.075], [1.153, 7.838, 20.85], [9.162, 1.004, 21.083], [4.693, 7.21, 17.398], [9.166, 7.375, 21.02], [3.705, 4.395, 21.304], [1.273, 10.179, 14.552], [0.217, 7.786, 24.891], [4.969, 4.525, 19.637], [5.472, 0.789, 24.889], [9.284, 7.784, 23.364], [5.465, 4.289, 24.895], [5.612, 7.148, 15.769], [4.037, 0.791, 23.363], [2.656, 7.786, 24.834], [6.616, 6.038, 24.467], [5.153, 2.542, 23.074], [7.735, 2.456, 20.805], [5.145, 6.041, 23.08], [2.203, 9.64, 20.833], [2.626, 9.537, 22.878], [2.198, 6.064, 20.838], [10.132, 4.298, 19.383], [8.378, 8.361, 18.949], [1.368, 9.534, 24.459], [4.488, 5.968, 14.62], [7.878, 9.536, 22.879], [2.385, 2.665, 20.738], [0.214, 4.285, 24.893], [9.289, 0.786, 23.361], [6.618, 9.538, 24.461], [3.734, 0.74, 21.169], [6.488, 4.152, 20.899], [1.364, 6.033, 24.463], [7.301, 5.971, 16.142], [0.04, 9.686, 16.247], [4.489, 9.465, 10.145], [10.133, 7.853, 19.405], [2.437, 9.541, 16.447], [6.347, 1.075, 14.99], [10.094, 4.217, 14.31], [6.299, 1.314, 20.279], [9.698, 4.451, 17.288], [4.641, 8.765, 15.009], [3.578, 9.402, 12.652], [10.491, 1.628, 13.408], [1.636, 2.477, 15.379], [3.386, 9.556, 19.208], [3.565, 1.358, 17.483], [5.986, 9.236, 19.281], [7.662, 3.209, 16.039], [10.434, 8.063, 17.476], [2.464, 0.968, 16.19], [0.869, 3.246, 13.784], [6.229, 0.597, 17.692], [2.296, 4.539, 13.996], [1.77, 5.793, 16.611], [2.927, 9.17, 14.432], [0.55, 6.191, 19.211], [7.848, 4.536, 17.118], [2.13, 7.648, 14.512], [3.611, 0.716, 14.823], [7.287, 9.644, 17.952]]}, "structure_after_r2SCAN": {"cell_angstrom": [10.5, 10.5, 30.0], "elements": "O Si O O Si O O O O O O O Si Si O O Si Si O O Si O O O O O O Si Si O Si Si O Si Si Si O Si O O O Si Si O O O O O Si Si O O Si Si O O O O O O Si O O O O Si O O O O Si O O O O Hf O O Hf O O O O O O O Hf O O O O O O Hf O O O O Hf O O O Hf Hf O O Hf Hf O O O O O O O O Hf O Hf O Hf Hf O Hf O Hf O Hf O Hf Hf O Hf O O Hf O Hf Hf O O Hf O Hf O W O Rb O O O O O O O O O O O O W W O O Rb W O W O O W", "tags": "111010100010011100000100100111111011000101011111000100100001010010110010122222112211112221212122112212111122211111121222122221212111212122211211111111111111111111111111111", "positions_angstrom": [[1.716, 5.558, 10.283], [3.547, 5.392, 13.444], [9.032, 10.365, 14.668], [10.174, 3.996, 5.104], [6.945, 1.452, 11.57], [6.128, 1.006, 5.581], [4.927, 1.966, 9.35], [4.032, 7.667, 8.205], [0.287, 7.834, 7.419], [8.171, 8.088, 7.769], [2.527, 3.084, 9.827], [9.475, 1.37, 5.495], [5.433, 10.312, 6.476], [4.017, 3.357, 9.186], [9.789, 8.59, 9.782], [9.879, 9.751, 12.178], [9.619, 8.668, 8.169], [2.504, 10.096, 6.737], [2.319, 4.42, 5.482], [2.261, 8.677, 5.935], [0.765, 8.012, 5.875], [6.855, 7.103, 9.776], [1.303, 0.606, 6.364], [10.314, 9.224, 5.264], [8.397, 7.581, 11.829], [5.412, 8.695, 6.158], [7.575, 3.194, 5.405], [1.926, 6.848, 11.214], [4.904, 9.54, 11.649], [4.885, 4.441, 10.091], [6.904, 7.144, 11.379], [9.448, 0.431, 13.212], [10.362, 3.953, 9.597], [4.936, 7.294, 6.901], [5.59, 4.338, 11.551], [1.302, 4.004, 10.371], [6.409, 2.52, 7.708], [6.594, 1.3, 8.769], [6.242, 6.45, 7.348], [8.636, 3.009, 18.971], [8.523, 5.543, 8.327], [9.777, 8.336, 11.397], [10.264, 0.127, 6.148], [7.524, 1.168, 10.037], [1.049, 3.577, 11.906], [5.758, 0.405, 11.917], [6.515, 5.646, 11.864], [5.849, 8.239, 11.96], [9.132, 2.937, 5.812], [0.816, 5.0, 5.736], [6.099, 10.469, 7.959], [3.046, 6.464, 12.315], [6.217, 2.586, 6.083], [9.75, 4.507, 8.201], [4.454, 4.257, 12.695], [9.269, 3.171, 7.416], [0.504, 5.069, 7.334], [4.152, 6.164, 6.024], [0.719, 6.55, 5.171], [2.407, 8.03, 10.246], [3.755, 4.588, 6.255], [6.918, 9.048, 16.424], [2.544, 9.824, 8.329], [3.454, 4.271, 7.818], [0.509, 7.371, 11.824], [7.463, 6.754, 8.341], [6.493, 2.989, 11.702], [8.128, 1.178, 12.602], [3.888, 0.28, 6.335], [4.923, 3.544, 5.756], [3.379, 8.751, 9.212], [9.679, 10.195, 7.611], [1.072, 1.284, 20.662], [2.415, 2.91, 22.733], [10.189, 2.902, 22.928], [3.819, 8.151, 23.223], [2.447, 1.153, 24.684], [7.699, 1.153, 24.684], [4.556, 1.111, 19.13], [6.139, 4.603, 17.948], [10.183, 6.398, 22.932], [7.693, 4.652, 24.698], [8.789, 0.434, 17.639], [5.678, 6.845, 19.879], [3.772, 3.081, 19.268], [0.104, 9.89, 19.464], [9.066, 4.648, 23.223], [2.443, 4.65, 24.693], [0.008, 1.147, 24.742], [8.276, 5.951, 18.898], [2.406, 6.396, 22.736], [3.205, 6.289, 19.057], [7.656, 6.396, 22.738], [7.418, 6.25, 20.646], [7.666, 2.912, 22.737], [10.19, 9.896, 22.924], [0.767, 3.056, 18.962], [3.456, 8.146, 21.032], [1.157, 2.901, 24.315], [7.696, 8.149, 24.688], [0.991, 4.68, 20.795], [5.254, 8.156, 24.753], [4.318, 8.124, 19.126], [10.048, 1.441, 19.218], [0.856, 0.772, 17.256], [8.83, 4.656, 21.076], [3.819, 4.652, 23.222], [6.408, 2.904, 24.32], [4.936, 9.901, 22.931], [0.942, 8.178, 20.773], [8.958, 1.365, 20.947], [4.63, 7.463, 17.248], [8.952, 7.725, 20.932], [3.52, 4.768, 21.136], [1.21, 10.105, 14.932], [0.004, 8.15, 24.748], [4.767, 4.886, 19.443], [5.259, 1.152, 24.745], [9.071, 8.147, 23.22], [5.252, 4.652, 24.752], [5.58, 7.341, 15.647], [3.825, 1.154, 23.219], [2.444, 8.149, 24.69], [6.403, 6.401, 24.323], [4.94, 2.905, 22.93], [7.522, 2.815, 20.672], [4.932, 6.404, 22.937], [2.013, 9.988, 20.698], [2.413, 9.9, 22.735], [2.022, 6.407, 20.698], [9.957, 4.651, 19.301], [8.203, 8.827, 18.918], [1.156, 9.897, 24.315], [4.454, 6.066, 14.598], [7.665, 9.9, 22.736], [2.206, 3.003, 20.593], [0.002, 4.648, 24.749], [9.076, 1.148, 23.218], [6.406, 9.901, 24.317], [3.535, 1.112, 21.011], [6.279, 4.505, 20.704], [1.152, 6.396, 24.319], [7.306, 6.273, 15.957], [-0.326, 9.979, 16.276], [4.515, 9.496, 10.087], [9.942, 8.179, 19.369], [3.122, 9.797, 16.352], [6.042, 1.524, 14.856], [10.013, 4.212, 14.202], [6.102, 1.644, 20.168], [9.574, 4.775, 17.206], [4.805, 8.937, 14.694], [3.543, 9.551, 12.542], [10.577, 1.599, 13.299], [1.426, 2.548, 15.396], [3.183, 9.919, 19.068], [3.607, 1.722, 17.236], [5.75, 9.603, 19.103], [7.559, 3.514, 15.911], [10.209, 8.346, 17.416], [2.426, 1.033, 16.136], [0.847, 3.274, 13.764], [6.15, 1.014, 17.573], [2.257, 4.59, 14.029], [1.523, 6.048, 16.451], [3.037, 9.375, 14.382], [0.394, 6.537, 19.135], [7.74, 4.838, 16.988], [2.272, 7.834, 14.417], [3.261, 0.977, 14.472], [7.12, 10.015, 17.874]]}, "run_times": ["melt and quench of 2 cells with the learned potential PET-MAD, 64 runs (171 atoms): 2,789 to 5,677 s each on 4 vCPUs (AMD EPYC, Intel Xeon).", "r²SCAN relaxation, 128 runs (171 atoms): 146 to 1,477 s each on 16 vCPUs (AMD EPYC, Intel Xeon).", "HSE06 single point, 4 runs (171 atoms): 483 to 1,180 s each on 16 vCPUs (AMD EPYC, Intel Xeon)."]}